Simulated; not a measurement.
{"formula": "LaTaO4", "space_group": "Cmc2_1", "property": "a calculation that gave no result", "of": {"calculation": "a search for hops in a learned potential", "settings": {"ion": "O", "by": "interstitial"}}, "method": {"name": "a search for hops in a learned potential, for the crystal as relaxed in r²SCAN", "program": "UPET 0.3.1, and the DFT code"}, "notes": ["The remaining notes are on the crystal's structure and ground state.", "In a wide-gap oxide of Ti, V, Nb, Ta, Mo or W, the gap in r²SCAN is typically 0 to 15% below the measured edge of absorption, by our tests."], "structure": {"cell": {"a": 3.952, "b": 14.707, "c": 5.649}, "sites": [["La", "4a", 0, 0.1712, 0], ["Ta", "4a", 0, 0.4148, 0.0473], ["O", "4a", 0, 0.0865, 0.5801], ["O", "4a", 0, 0.301, 0.2536], ["O", "4a", 0, 0.3367, 0.7804], ["O", "4a", 0, 0.4692, 0.3901]], "relaxed_in": "r²SCAN", "starting_structure": "a measured one from the Crystallography Open Database"}, "ground_state": {"method": "r²SCAN", "program": "dft", "energy_above_hull_meV_per_atom": 0, "magnetic_order": "none"}, "notes_on_the_results": {"notes": ["No barrier is given for interstitial O, since the search in the learned potential failed to reach the saddle of a hop that may decide the barrier, and a second search, in PET-OMat, gave no sound path either. So DFT had no sound path to calculate. The search ran in the learned potential PET-MAD, in a supercell of 72 atoms that repeats every 11.0 Å, with the crystal's lattice held. The interstitial and its saddles were then relaxed again in a cell of 288 atoms (16.4 Å), whose energies are given. The potential has no notion of charge. The interstitial can rest in several forms. Form A is a pair of O atoms 2.35 Å apart that share one O4 site. Form B, which is 1.65 eV higher, is at (0.31, 0.03, 0.88), with 2 Ta at 2.10 to 2.29 Å and 1 O at 1.47 Å. Form C, which is 1.93 eV higher, is at (0.00, 0.55, 0.02), with 1 Ta at 2.09 Å and 1 O at 1.46 Å. Form D, which is 1.94 eV higher, is a pair of O atoms 1.46 Å apart that share one O1 site. Energies are counted from the interstitial's lowest form. The interstitial's lowest hops are one from form A to form A, in which 2 atoms move together, by 1.38 and 1.38 Å, with its saddle at 0.18 eV; one from form A to form A, in which 3 atoms move together, by 2.74, 1.70 and 0.76 Å, at 0.47 eV; one from form A to form A, in which 3 atoms move together, by 1.56, 0.76 and 0.76 Å, at 0.47 eV; one from form A to form A, in which 3 atoms move together, by 2.45, 1.70 and 1.70 Å, at 0.60 eV; one from form B to form C, of 0.81 Å in the bc plane, at 2.13 eV (1.02 in the smaller cell). Of 40 candidate hops, 5 were followed to a saddle. As the potential relaxes them, without DFT, the hops that it followed to a saddle cross the crystal in the ac plane at 0.47 eV, which is at best an upper limit. That figure doesn't count as a value. Halfway along, and roughly relaxed by the potential in the smaller cell, one hop whose saddle wasn't reached lies at 0.05 eV. The search broke down there, so that is no result. The search was then repeated with PET-OMat as the potential. As the potential relaxes them, without DFT, the hops that it followed to a saddle cross the crystal along a at 0.70 eV, which fails a check and may be far off. That figure doesn't count as a value. Halfway along, and roughly relaxed by the potential in the smaller cell, one hop whose saddle wasn't reached lies at 0.38 eV. The search broke down there, so that is no result. Every barrier, place, length and energy here, but the perfect crystal's, comes from structures that the learned potential relaxed and DFT didn't. Fixed settings of the search for hops, unless a run says otherwise: BFGS relaxes the defect's forms to 0.015 eV/Å or for 150 steps, whichever comes first. A band starts with 5 to 9 images between its ends, and has springs of 1 eV/Å² and the improved tangent. FIRE moves it to 0.3 eV/Å or for 25 steps, and then, with its top image climbing and looser limits for the others, to 0.04 eV/Å or for 80 steps. A band that passes a resting place is split there. A top image that hasn't settled is then moved on its own, by BFGS. A hop is given up if its ends relax to other places, if over 0.12 eV/Å is left on its top image, or if an atom jumps over 2.2 Å between images. In a larger cell BFGS relaxes each form and saddle to 0.01 eV/Å or for 110 steps, with a saddle kept from moving along its band. Any band still running 120 minutes into the search is stopped, and so is any relaxation at 180 minutes. Within one search, any second potential only recalculates the energies, with no atom moved, and its figures aren't given here.", "In hindsight, the atoms don't move in step in the hops whose moves are 2.74, 1.70 and 0.76 Å; and 1.56, 0.76 and 0.76 Å, though they're said to move together. At the top of each path, at least one of them has under a third of the fastest one's pace, for the length of its move."]}, "run_times": {"this_calculation": ["The learned potential PET-MAD, relaxations and nudged elastic bands for an interstitial's hops (73 atoms, at least 5 paths, minima and saddles relaxed again with 289 atoms): 54 min on 16 vCPUs (AMD EPYC).", "The learned potential PET-OMat, relaxations and nudged elastic bands for an interstitial's hops (73 atoms, at least 6 paths, minima and saddles relaxed again with 289 atoms): 44 min on 16 vCPUs (AMD EPYC).", "Together these used 26 vCPU-hours."]}}